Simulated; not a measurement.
{"formula": "Li2TlCuCl4", "space_group": "Cmcm", "property": "refractive index and optical absorption", "method": {"name": "r²SCAN by independent particles, moved to HSE06's gap, without excitons, local fields, phonons or spin–orbit coupling", "program": "dft", "known_error": "In our tests on 54 crystals with direct gaps over 1.2 eV, it missed the refractive index measured below the gap by 3% on average, while Abbe numbers were about a quarter too high, and absorption near the edge was often only half the measured."}, "notes": ["If p, d or f levels of Tl form a band edge, spin–orbit coupling mixes them, which can brighten a weak or forbidden transition, though not one that parity forbids, and can shrink the spread between polarisations.", "The onsets share the error of HSE06's gap. In our tests on ten halides of Tl or Pb, HSE06 without spin–orbit coupling missed the measured gap by 0.3 eV on average, either way.", "In our tests on five halides of Tl or Pb, HSE06's gap with the coupling was 0.4 to 1.0 eV narrower than the measured one.", "Coordinates of k are in the reciprocal axes of the conventional cell.", "The remaining notes are on the crystal's structure and ground state.", "r²SCAN binds monovalent Cu in halides too weakly against divalent Cu and the metal, by 0.3 to 0.5 eV for each Cu atom in our tests against measurement. So it makes the real CuCl, CuBr and CuI unstable, and halides with less Cu too stable.", "r²SCAN puts Cu's and Ag's filled d levels too high, so such a compound's gap is typically 1 to 2 eV too narrow, and can close.", "With spin–orbit coupling a gap in r²SCAN is usually too narrow, so it needn't be nearer the real one than the gap without."], "caution": "Some of these results are doubtful; see the notes after them.", "values": {"refractive_index_at_long_wavelengths": 1.92, "electronic_permittivity": 3.7, "refractive_index_at_589_nm": 1.98, "refractive_index_at_589_nm_by_polarisation": {"along a": 2.01, "along b": 2.03, "along c": 1.91}, "birefringence_at_long_wavelengths": 0.094, "birefringence_at_589_nm": 0.12, "abbe_number": 20, "onset_of_direct_absorption_at_1_per_μm_eV": 3.63, "onset_above_band_gap_eV": 0.64, "onset_of_direct_absorption_at_10_per_μm_eV": 4.2, "direct_absorption_at_589_nm_per_μm": 0, "efficiency_of_an_ideal_solar_cell_0.5_μm_thick_by_direct_absorption_percent": 0.6}, "structure": {"cell": {"a": 3.765, "b": 12.996, "c": 14.008}, "sites": [["Li", "8f", 0, 0.3759, 0.0431], ["Tl", "4c", 0, 0.1172, 0.25], ["Cu", "4c", 0, 0.8111, 0.25], ["Cl", "4a", 0, 0, 0], ["Cl", "4c", 0, 0.4242, 0.25], ["Cl", "8f", 0, 0.2529, 0.6012]], "relaxed_in": "r²SCAN", "starting_structure": "a calculated one from the Alexandria database"}, "ground_state": {"method": "r²SCAN", "program": "dft", "energy_above_hull_meV_per_atom": 45, "magnetic_order": "none"}, "notes_on_the_results": {"notes": ["Every transition is moved up by 1.08 eV, which makes the least direct gap 3.63 eV, as in HSE06. The band gap in HSE06 is 2.99 eV, and without phonons nothing is absorbed between the two.", "The transition across r²SCAN's least direct gap, at the zone-boundary point k = (0.5, 0.5, 0), is weak: its Kane energy 2|p|²/m is 0.57 eV, as a mean over polarisations (1.1 along a, 0.58 along b and 0.00 along c). That is summed over the 2 transitions within about 0.03 eV of the lowest. The first transition at that point whose mean Kane energy is 1 eV or more lies 1.66 eV higher.", "Some polarisation reaches 1 per μm at 3.63 eV, and at 3.93 eV all of them do, a spread of 0.30 eV. By axis, it is first reached at 3.63 eV along a, 3.63 eV along b and 3.93 eV along c.", "Up to 11 eV, the mean ε₂, smoothed by 0.1 eV, has peaks of 2.3 at 4.6 eV and 4.8 at 7.4 eV.", "Sunlight (AM1.5G) offers 1.9 mA/cm² above the band gap of 2.99 eV, of which a film 500 nm thick on a mirror, with no reflection at its front, absorbs 0.3 by direct transitions. With only the radiative loss of a perfect absorber with that gap, a film's efficiency would be 0.6%. With so indirect a gap a real film also absorbs with a phonon's help, as silicon does, and could be far more efficient.", "Spin–orbit coupling, which is left out, narrows the least direct gap by 0.24 eV, and may move the onsets by as much."]}, "run_times": {"this_property": ["HSE06 single point with band energies (16 atoms, 24 k-points, bands at 4 k-points): 26 s on 16 vCPUs (Intel Xeon).", "r²SCAN single point with independent-particle optics (16 atoms, 54 k-points, 131 bands, k·p interpolation between the k-points): 1.7 min on 4 vCPUs (Intel Xeon).", "r²SCAN single point with independent-particle optics (16 atoms, 54 k-points, 1 k-point for the optics, 31 empty bands): 15 s on 4 vCPUs (AMD EPYC).", "Together these used 15 vCPU-minutes."]}}